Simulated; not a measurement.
{"material": "amorphous Si₅₉Mg₄₁ oxynitride with 36% N", "family": "silicate glasses and oxynitrides", "design": {"base": "Si", "second": "Mg", "second_percent": 41, "third": null, "third_percent": 0, "fourth": null, "fourth_percent": 0, "nitrogen": 36}, "nominal_atomic_percent": {"Mg": 17.47, "N": 20.66, "O": 36.74, "Si": 25.13}, "method": "One cell of this glass, which learned potentials quenched from the melt and DFT then relaxed. One cell's values scatter about the glass's. Springs kept the hot anions from pairing. So fast a quench leaves more disorder than a real glass has, and the composition may really crystallise or unmix. VASP then calculated the cells in r²SCAN+rVV10 at one k-point, without spin. A cell counts as relaxed if no force is over 0.15 eV/Å. A learned potential proposes how the ions follow a strain or a field, and directions in which it slides are pinned. That can leave one cell's modulus a fifth too high. The moduli are Voigt's averages, an upper bound. Neighbours are counted within 1.32 times the cation's usual distance to its three nearest anions, and their means are over the cations. The mean bond length averages each kind of bond's median. The formation energy is from the elements' crystals and molecules, whose runs had their own cutoff and k-meshes, with no correction. The electrons' responses are plain r²SCAN's. The spectrum is of independent electrons on a finer mesh, with the empty bands raised by HSE06's shift. Tauc's line is fitted where α is 30,000 to 200,000 per cm, and no gap is given where it ends well below the cells' lowest transitions. The index is at 633 nm, from ε∞ in a finite field, with that spectrum's dispersion.", "check_against_measurements": {"summary": "Against measurements on dense films and bulk glasses of oxides and oxynitrides, this method's mean error, and its root-mean-square error in a change, were: density 1% low and 5% (45 cases); Young's modulus 18% low and 21% (29 cases); index 1% high and 3% (34 cases); dielectric constant κ 3% low and 37% (76 cases); Tauc gap 13% low and 23% (31 cases, and 1 with no value). Over amorphous materials of all sorts, they were 1% high and 2% for 50 bond lengths, and 1% high and 13% for 53 coordination numbers. No formation energy or thermal conductivity was compared.", "properties": {"density": {"bar": "met", "least_change_taken_as_resolved": "12%"}, "Young's modulus": {"bar": "missed, with an error in a change of 21% (23% among films), against a bar of 11% and 64% for predicting no change", "least_change_taken_as_resolved": "26%"}, "refractive index": {"bar": "missed, with an error in a change of 4.1% among films, against a bar of 3.5% and 19% for predicting no change", "least_change_taken_as_resolved": "7%"}, "dielectric constant κ": {"bar": "missed, with an error in a change of 37% (45% among films), against a bar of 15% and 90% for predicting no change", "least_change_taken_as_resolved": "45%"}, "Tauc gap": {"bar": "missed, with an error in a change of 23%, against a bar of 9% and 39% for predicting no change", "least_change_taken_as_resolved": "26%"}, "mean bond length": {"bar": "missed, with an error in a change of 2.7% among films, against a bar of 2% and 22% for predicting no change", "least_change_taken_as_resolved": "4%"}, "mean coordination number": {"bar": "missed, with an error in a change of 13% (15% among films), against a bar of 10% and 69% for predicting no change", "least_change_taken_as_resolved": "17%"}}}, "atoms_in_the_cell": {"Mg": 17, "N": 20, "O": 35, "Si": 24}, "density_g_per_cm3": 2.952, "youngs_modulus_gpa": 158.931, "mean_coordination": 4.439, "mean_bond_length_angstrom": 1.878, "formation_energy_ev_per_atom": -2.286, "static_dielectric_constant": 8.358, "refractive_index": 1.766, "tauc_gap_ev": 5.371, "bulk_modulus_gpa": 107.388, "shear_modulus_gpa": 63.403, "electronic_dielectric_constant": 3.056, "hse06_gap_between_levels_at_gamma_ev": 3.995, "failures": [], "structure_from_the_learned_potential": {"cubic_cell_side_angstrom": 10.295, "positions_angstrom": {"Mg": [[9.244, 2.567, 10.133], [6.65, 8.658, 7.555], [6.308, 7.911, 1.564], [8.088, 1.812, 7.754], [0.408, 0.926, 2.37], [3.091, 1.292, 4.093], [9.967, 4.653, 7.431], [8.209, 2.3, 3.697], [2.628, 3.907, 2.818], [5.09, 8.697, 4.837], [9.868, 8.634, 1.442], [0.373, 5.38, 4.119], [7.52, 6.848, 3.911], [1.101, 1.566, 6.891], [4.199, 9.147, 9.799], [1.118, 8.795, 7.032], [2.843, 8.496, 2.48]], "N": [[4.61, 2.257, 1.021], [2.048, 7.101, 1.137], [3.635, 3.511, 9.084], [3.797, 6.976, 9.146], [0.95, 2.275, 9.53], [0.746, 4.86, 2.087], [7.549, 7.086, 6.159], [8.49, 3.718, 8.479], [1.478, 3.816, 7.322], [9.737, 8.718, 5.725], [2.417, 5.066, 4.745], [2.082, 1.999, 2.309], [6.217, 4.326, 0.007], [7.263, 0.052, 6.464], [8.668, 0.25, 3.923], [4.67, 0.337, 5.524], [6.645, 3.573, 2.761], [7.806, 9.366, 1.343], [4.455, 2.892, 3.726], [5.118, 7.363, 6.601]], "O": [[4.465, 7.857, 1.166], [3.641, 7.621, 4.138], [9.838, 5.779, 5.81], [6.116, 9.432, 9.425], [3.839, 5.045, 1.011], [2.846, 0.338, 0.018], [8.49, 8.752, 9.129], [9.844, 7.022, 7.904], [6.208, 4.982, 7.603], [4.031, 3.643, 6.396], [2.085, 10.073, 5.846], [8.065, 1.043, 9.571], [5.716, 1.995, 7.543], [6.555, 8.656, 3.524], [3.693, 9.185, 7.772], [9.217, 4.034, 3.774], [9.243, 7.56, 3.251], [0.834, 9.364, 3.054], [9.422, 2.329, 1.895], [0.294, 10.26, 0.602], [1.245, 5.007, 9.712], [6.672, 2.49, 5.213], [1.936, 2.432, 5.208], [2.441, 7.21, 6.611], [8.592, 4.501, 1.098], [1.034, 10.147, 8.342], [9.536, 1.226, 6.381], [1.171, 7.249, 4.37], [3.763, 10.291, 2.463], [3.209, 1.417, 7.562], [7.663, 6.292, 9.26], [6.865, 6.177, 2.154], [6.059, 5.205, 4.966], [6.417, 0.972, 2.773], [9.885, 6.924, 0.296]], "Si": [[5.485, 2.288, 2.469], [7.583, 9.879, 10.028], [4.229, 2.708, 7.709], [3.222, 1.182, 1.445], [6.198, 6.08, 6.409], [5.801, 3.7, 4.353], [3.778, 7.473, 7.608], [9.664, 3.914, 2.219], [1.23, 0.614, 9.742], [0.052, 8.401, 4.088], [3.535, 6.663, 0.465], [0.941, 5.912, 0.774], [3.439, 0.078, 6.645], [8.774, 10.294, 5.621], [8.971, 7.215, 9.28], [4.58, 3.783, 0.171], [2.598, 6.725, 4.985], [1.832, 3.617, 8.982], [9.18, 7.135, 6.341], [7.016, 4.706, 1.515], [2.43, 3.813, 5.898], [7.416, 9.957, 2.908], [6.038, 1.162, 6.085], [7.205, 4.704, 8.89]]}}, "structure_relaxed_by_dft": {"cubic_cell_side_angstrom": 10.273, "positions_angstrom": {"Mg": [[9.214, 2.575, 10.108], [6.651, 8.641, 7.544], [6.293, 7.889, 1.57], [8.079, 1.804, 7.736], [0.398, 0.917, 2.357], [3.063, 1.271, 4.085], [9.932, 4.615, 7.383], [8.182, 2.295, 3.685], [2.634, 3.886, 2.827], [5.083, 8.679, 4.825], [9.868, 8.603, 1.45], [0.373, 5.37, 4.103], [7.513, 6.821, 3.903], [1.105, 1.571, 6.873], [4.185, 9.124, 9.776], [1.121, 8.771, 7.022], [2.844, 8.493, 2.473]], "N": [[4.599, 2.251, 1.014], [2.035, 7.093, 1.146], [3.623, 3.513, 9.065], [3.779, 6.958, 9.135], [0.941, 2.276, 9.516], [0.753, 4.844, 2.089], [7.533, 7.084, 6.155], [8.469, 3.705, 8.45], [1.48, 3.811, 7.301], [9.718, 8.708, 5.714], [2.423, 5.054, 4.723], [2.066, 1.994, 2.299], [6.206, 4.316, 0.008], [7.263, 0.059, 6.47], [8.654, 0.255, 3.914], [4.666, 0.336, 5.518], [6.626, 3.565, 2.757], [7.795, 9.339, 1.339], [4.439, 2.872, 3.728], [5.101, 7.35, 6.586]], "O": [[4.453, 7.852, 1.172], [3.636, 7.614, 4.124], [9.807, 5.765, 5.786], [6.097, 9.415, 9.399], [3.83, 5.034, 1.027], [2.833, 0.329, 0.012], [8.465, 8.736, 9.095], [9.845, 7.016, 7.887], [6.173, 4.969, 7.592], [4.029, 3.64, 6.376], [2.08, 10.046, 5.818], [8.047, 1.047, 9.553], [5.704, 1.988, 7.541], [6.548, 8.633, 3.524], [3.661, 9.159, 7.761], [9.206, 4.011, 3.775], [9.228, 7.551, 3.238], [0.848, 9.348, 3.049], [9.386, 2.311, 1.884], [0.287, 10.224, 0.596], [1.227, 5.003, 9.689], [6.663, 2.486, 5.211], [1.925, 2.431, 5.186], [2.43, 7.188, 6.592], [8.586, 4.488, 1.09], [1.021, 10.143, 8.305], [9.528, 1.249, 6.356], [1.168, 7.229, 4.362], [3.766, 0.005, 2.461], [3.195, 1.419, 7.539], [7.648, 6.279, 9.228], [6.854, 6.162, 2.152], [6.056, 5.198, 4.954], [6.41, 0.966, 2.761], [9.858, 6.912, 0.301]], "Si": [[5.465, 2.274, 2.466], [7.567, 9.859, 10.007], [4.221, 2.711, 7.695], [3.21, 1.184, 1.435], [6.186, 6.071, 6.401], [5.779, 3.688, 4.352], [3.765, 7.448, 7.596], [9.658, 3.891, 2.216], [1.218, 0.616, 9.718], [0.059, 8.39, 4.085], [3.522, 6.654, 0.476], [0.936, 5.898, 0.777], [3.43, 0.075, 6.631], [8.764, 0.012, 5.61], [8.958, 7.201, 9.255], [4.568, 3.779, 0.173], [2.598, 6.709, 4.967], [1.82, 3.617, 8.962], [9.166, 7.125, 6.33], [7.007, 4.691, 1.512], [2.428, 3.808, 5.878], [7.408, 9.931, 2.901], [6.031, 1.156, 6.084], [7.189, 4.69, 8.867]]}}, "run_times": ["melt and quench on the learned potential PET-MAD-S 1.6 (with VASP's single points, to correct its pressure), 6 runs (96 to 99 atoms): 5,670 to 6,690 s each on 4 vCPUs (AMD EPYC).", "r²SCAN+rVV10 relaxation in VASP, 6 runs (96 to 99 atoms): 228 to 336 s each on 16 vCPUs (AMD EPYC, Intel Xeon).", "r²SCAN response to a field in VASP, 4 runs (96 to 99 atoms): 773 to 982 s each on 16 vCPUs (AMD EPYC).", "r²SCAN+rVV10 force constants in VASP, 4 runs (96 to 99 atoms): 386 to 585 s each on 16 vCPUs (AMD EPYC, Intel Xeon).", "r²SCAN+rVV10 elastic constants in VASP, 6 runs (96 to 99 atoms): 530 to 942 s each on 16 vCPUs (AMD EPYC).", "HSE06 levels in VASP, 4 runs (96 to 99 atoms): 117 to 148 s each on 16 vCPUs (AMD EPYC).", "r²SCAN optical spectrum in VASP, 4 runs (96 to 99 atoms): 315 to 411 s each on 16 vCPUs (AMD EPYC, Intel Xeon)."]}